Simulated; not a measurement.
{"formula": "Lu2O3", "space_group": "Ia-3", "property": "relaxed structure and ground state", "method": {"name": "r²SCANh", "program": "dft", "in_general": "The crystal is relaxed with density functional theory in a plane-wave PAW code, using r²SCANh, a hybrid of r²SCAN with a tenth of exact exchange, with spin. DFT starts from a learned potential's guess (PET-MAD or PET-OMat) where that lies near the starting structure, and from the starting structure too where the guess goes far. A few collinear magnetic orders are tried wherever a moment survives, and the relaxation keeps the starting symmetry unless such an order lowers it. All this is at 0 K, for perfectly ordered crystals, without zero-point energy, spin–orbit coupling, a Hubbard U or long-range dispersion forces. Here r²SCAN relaxes each crystal first and searches its magnetic orders. r²SCANh then relaxes it again on a coarser k-mesh, and its energy is corrected to the usual mesh by the change that r²SCAN shows between the two. That leaves an error of about 2 meV per atom in an insulator, and up to 20 in a metal. Where both functionals give a crystal no moments and a gap of over 0.15 eV, and r²SCAN shows that the coarser mesh displaces its structure, that is corrected in the same way."}, "structure": {"cell": {"a": 10.355}, "sites": [["Lu", "8a", 0, 0, 0], ["Lu", "24d", 0.2832, 0, 0.25], ["O", "48e", 0.0975, 0.1416, 0.63]], "relaxed_in": "r²SCANh", "starting_structure": "a published one from the Crystallography Open Database, whose coordinates are uncertain", "before_relaxation": {"space_group": "Ia-3", "cell": {"a": 10.396}, "sites": [["Lu", "8a", 0, 0, 0], ["Lu", "24d", 0.28, 0, 0.25], ["O", "48e", 0.105, 0.135, 0.63]]}}, "values": {"volume_Å3_per_atom": 13.88, "density_g_per_cm3": 9.52, "formation_energy_eV_per_atom": -3.882, "band_gap_eV": 5.05, "least_direct_gap_eV": 5.05, "magnetic_order": "none"}, "measured": ["Measured at an unlisted temperature: a = 10.396 Å (Bommer, Zeitschrift für anorganische und allgemeine Chemie 241, 273, 1939; COD 1537844). Cells that old were often given in kX units, and so may be 0.2% too short. The relaxed volume is 1.2% smaller. Only the cell is compared, since that entry's coordinates are uncertain."], "notes_on_the_results": {"notes": ["Relaxed Lu₂O₃: space group Ia-3, 40 atoms in the primitive cell, 13.88 Å³ per atom, 9.52 g/cm³", "Neighbours: Lu1 has 6 O at 2.23 Å [LuO₆ octahedron, angles 80 to 100°]. Lu2 has 6 O (2 at 2.19, 2 at 2.22 and 2 at 2.28 Å). O has 4 Lu at 2.19 to 2.28 Å. The shortest Lu–Lu distance is 3.43 Å.", "Formation energy: −3.882 eV per atom, from hcp Lu (space group P6_3/mmc, ferromagnetic in the lowest state that our search found in r²SCANh, unlike the real metal) and O₂ molecules.", "Magnetism: no moments.", "r²SCAN had relaxed the crystal to 13.89 Å³ per atom.", "Band gap (r²SCANh): 5.05 eV, direct, at Γ. On this structure r²SCAN's gap is 4.10 eV, and direct."]}, "run_times": {"this_calculation": ["The learned potential PET-MAD, first guess at the structure, which DFT may not use (40 atoms): 10 s on 4 vCPUs (Intel Xeon).", "r²SCAN single point, 2 runs (40 atoms): 13 s (2×2×2 k-mesh) and 38 s (3×3×3 k-mesh, spin-polarised) on 4 vCPUs (AMD EPYC).", "r²SCAN single point, 2 runs (40 atoms, 5×5×5 k-mesh): 9 to 10 s each on 16 vCPUs (AMD EPYC).", "r²SCAN relaxation (40 atoms, 3×3×3 k-mesh, 5 steps): 8 s on 16 vCPUs (AMD EPYC).", "r²SCANh relaxation (40 atoms, 2×2×2 k-mesh, 4 steps): 87 s on 16 vCPUs (AMD EPYC).", "r²SCAN single point with band energies (40 atoms, 3×3×3 k-mesh, bands at 25 k-points): 21 s on 16 vCPUs (Intel Xeon).", "r²SCAN single point with band energies (40 atoms, 3×3×3 k-mesh, bands at 2 k-points): 20 s on 4 vCPUs (AMD EPYC).", "r²SCANh single point (40 atoms, 3×3×3 k-mesh): 42 s on 16 vCPUs (AMD EPYC).", "Together these used 53 vCPU-minutes."]}}